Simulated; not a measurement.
{"series": "A molecule breaks one of a surface atom's bonds (the proton's relay: none; the surface: Si(111), with one H on each top Si atom; the site: 1; the bond: to *Si (a back bond); the atom's end groups: (OH)₃; the atom's bonds to the solid: 1; the added atom: Ge)", "what_changes": "the etchant", "about": "These values are gathered from the members' own records, and the series may have further members that aren't given here. A pair of members is compared in the methods that have both. The methods disagree on it if two put it in opposite orders, each by more than any stated margin, and it's otherwise too close to tell if one is within that margin. Signs are counted likewise. A percentage is null where the mean size is within the margin. Agreement between methods doesn't show that they're right.", "quantities": [{"quantity": "the barrier from the lowest earlier minimum on the surface to the saddle, in eV", "methods_and_checks": ["Plane-wave PAW DFT on slabs in VASP 6.6.1, with no zero-point terms. A learned potential proposed the structures, r²SCAN+rVV10 converged them, and any other method is a single point on those. Where 17 saddles from the same search were set against experiments, mostly for small molecules on silicon and metals, r²SCAN+rVV10's energy from the gas was off by 0.38 eV on average (70% of their mean size), and too low in 16. Against seven measured activation energies of eliminations from silanes, halodisilanes and germanes in the gas, r²SCAN+rVV10 with zero-point terms was off by 0.18 eV on average (8%), and missed our mark on the changes between like reactions (0.28 eV off, or about 100% of their mean size). On those molecules ωB97M-V (7%) and CCSD(T) (5%) met our marks. The highest step of one atom's removal didn't predict the measured activation energies of eight whole etches of Si and SiO₂, and missed our mark. Three of those, all by halogens or their atoms, had a stage for which no path to a stable product was found, and the other five were off by 0.8 eV on average (about 80%). These checks, and any counts of repeated searches, are from calculations in our DFT code, another code. The quickest 26 of 28 steps that were searched afresh in both codes had the same sort of outcome, though in one a search found only a part of the path. Their r²SCAN+rVV10 barriers and other energies differed by a mean 0.018 eV (under 2%), and by at most 0.05 eV but for two reaction energies (0.13 and 0.28 eV), whose searches probably found different products. The other 2 weren't compared. RPBE has no dispersion term, so can put a state that dispersion binds, as it does a large adsorbed molecule, far too high. The methods' agreement is therefore also counted without it. A value “on a cluster” is a hybrid's on the slab, corrected to the named method on a cluster that is cut from it, and so isn't independent of that hybrid's."], "members": [{"member": "HCl", "r²SCAN+rVV10": 1.64, "CCSD(T) on a cluster": 1.93, "HSE06-D3(BJ)": 1.78, "rev-vdW-DF2": 1.61, "RPBE": 1.89, "ωB97M-V on a cluster": 1.92}, {"member": "HF", "r²SCAN+rVV10": 1.96, "CCSD(T) on a cluster": 2.32, "HSE06-D3(BJ)": 2.18, "rev-vdW-DF2": 1.94, "RPBE": 2.09, "ωB97M-V on a cluster": 2.24}], "agreement": {"margin": 0.03, "all methods but CCSD(T) on a cluster and RPBE and ωB97M-V on a cluster": {"on_each_member's_sign": {"agree": 2, "disagree": 0}, "on_each_pair's_order": {"agree": 1, "disagree": 0}}, "all methods": {"on_each_member's_sign": {"agree": 2, "disagree": 0}, "on_each_pair's_order": {"agree": 1, "disagree": 0}}, "HSE06-D3(BJ) against r²SCAN+rVV10": {"on_each_member's_sign": {"agree": 2, "disagree": 0}, "on_each_pair's_order": {"agree": 1, "disagree": 0}, "mean_difference": 0.18, "mean_absolute_difference_as_percent_of_the_mean_size": 10.0, "mean_absolute_difference_in_changes_between_members_as_percent_of_their_mean_size": 25.0}, "rev-vdW-DF2 against r²SCAN+rVV10": {"on_each_member's_sign": {"agree": 2, "disagree": 0}, "on_each_pair's_order": {"agree": 1, "disagree": 0}, "mean_difference": -0.025, "mean_absolute_difference_as_percent_of_the_mean_size": 1.4, "mean_absolute_difference_in_changes_between_members_as_percent_of_their_mean_size": 3.1}, "CCSD(T) on a cluster against r²SCAN+rVV10": {"on_each_member's_sign": {"agree": 2, "disagree": 0}, "on_each_pair's_order": {"agree": 1, "disagree": 0}, "mean_difference": 0.325, "mean_absolute_difference_as_percent_of_the_mean_size": 18.1, "mean_absolute_difference_in_changes_between_members_as_percent_of_their_mean_size": 21.9}, "RPBE against r²SCAN+rVV10": {"on_each_member's_sign": {"agree": 2, "disagree": 0}, "on_each_pair's_order": {"agree": 1, "disagree": 0}, "mean_difference": 0.19, "mean_absolute_difference_as_percent_of_the_mean_size": 10.6, "mean_absolute_difference_in_changes_between_members_as_percent_of_their_mean_size": 37.5}, "ωB97M-V on a cluster against r²SCAN+rVV10": {"on_each_member's_sign": {"agree": 2, "disagree": 0}, "on_each_pair's_order": {"agree": 1, "disagree": 0}, "mean_difference": 0.28, "mean_absolute_difference_as_percent_of_the_mean_size": 15.6, "mean_absolute_difference_in_changes_between_members_as_percent_of_their_mean_size": 0.0}}}, {"quantity": "the largest rise on the whole way from the reactants to the products, any desorption included, in eV", "methods_and_checks": ["Plane-wave PAW DFT on slabs in VASP 6.6.1, with no zero-point terms. A learned potential proposed the structures, r²SCAN+rVV10 converged them, and any other method is a single point on those. Where 17 saddles from the same search were set against experiments, mostly for small molecules on silicon and metals, r²SCAN+rVV10's energy from the gas was off by 0.38 eV on average (70% of their mean size), and too low in 16. Against seven measured activation energies of eliminations from silanes, halodisilanes and germanes in the gas, r²SCAN+rVV10 with zero-point terms was off by 0.18 eV on average (8%), and missed our mark on the changes between like reactions (0.28 eV off, or about 100% of their mean size). On those molecules ωB97M-V (7%) and CCSD(T) (5%) met our marks. The highest step of one atom's removal didn't predict the measured activation energies of eight whole etches of Si and SiO₂, and missed our mark. Three of those, all by halogens or their atoms, had a stage for which no path to a stable product was found, and the other five were off by 0.8 eV on average (about 80%). These checks, and any counts of repeated searches, are from calculations in our DFT code, another code. The quickest 26 of 28 steps that were searched afresh in both codes had the same sort of outcome, though in one a search found only a part of the path. Their r²SCAN+rVV10 barriers and other energies differed by a mean 0.018 eV (under 2%), and by at most 0.05 eV but for two reaction energies (0.13 and 0.28 eV), whose searches probably found different products. The other 2 weren't compared. RPBE has no dispersion term, so can put a state that dispersion binds, as it does a large adsorbed molecule, far too high. The methods' agreement is therefore also counted without it. A value “on a cluster” is a hybrid's on the slab, corrected to the named method on a cluster that is cut from it, and so isn't independent of that hybrid's."], "members": [{"member": "HCl", "r²SCAN+rVV10": 1.64, "CCSD(T) on a cluster": 1.93, "HSE06-D3(BJ)": 1.78, "rev-vdW-DF2": 1.61, "RPBE": 1.89, "ωB97M-V on a cluster": 1.92}, {"member": "HF", "r²SCAN+rVV10": 1.96, "CCSD(T) on a cluster": 2.32, "HSE06-D3(BJ)": 2.18, "rev-vdW-DF2": 1.94, "RPBE": 2.09, "ωB97M-V on a cluster": 2.24}], "agreement": {"margin": 0.03, "all methods but CCSD(T) on a cluster and RPBE and ωB97M-V on a cluster": {"on_each_member's_sign": {"agree": 2, "disagree": 0}, "on_each_pair's_order": {"agree": 1, "disagree": 0}}, "all methods": {"on_each_member's_sign": {"agree": 2, "disagree": 0}, "on_each_pair's_order": {"agree": 1, "disagree": 0}}, "HSE06-D3(BJ) against r²SCAN+rVV10": {"on_each_member's_sign": {"agree": 2, "disagree": 0}, "on_each_pair's_order": {"agree": 1, "disagree": 0}, "mean_difference": 0.18, "mean_absolute_difference_as_percent_of_the_mean_size": 10.0, "mean_absolute_difference_in_changes_between_members_as_percent_of_their_mean_size": 25.0}, "rev-vdW-DF2 against r²SCAN+rVV10": {"on_each_member's_sign": {"agree": 2, "disagree": 0}, "on_each_pair's_order": {"agree": 1, "disagree": 0}, "mean_difference": -0.025, "mean_absolute_difference_as_percent_of_the_mean_size": 1.4, "mean_absolute_difference_in_changes_between_members_as_percent_of_their_mean_size": 3.1}, "CCSD(T) on a cluster against r²SCAN+rVV10": {"on_each_member's_sign": {"agree": 2, "disagree": 0}, "on_each_pair's_order": {"agree": 1, "disagree": 0}, "mean_difference": 0.325, "mean_absolute_difference_as_percent_of_the_mean_size": 18.1, "mean_absolute_difference_in_changes_between_members_as_percent_of_their_mean_size": 21.9}, "RPBE against r²SCAN+rVV10": {"on_each_member's_sign": {"agree": 2, "disagree": 0}, "on_each_pair's_order": {"agree": 1, "disagree": 0}, "mean_difference": 0.19, "mean_absolute_difference_as_percent_of_the_mean_size": 10.6, "mean_absolute_difference_in_changes_between_members_as_percent_of_their_mean_size": 37.5}, "ωB97M-V on a cluster against r²SCAN+rVV10": {"on_each_member's_sign": {"agree": 2, "disagree": 0}, "on_each_pair's_order": {"agree": 1, "disagree": 0}, "mean_difference": 0.28, "mean_absolute_difference_as_percent_of_the_mean_size": 15.6, "mean_absolute_difference_in_changes_between_members_as_percent_of_their_mean_size": 0.0}}}, {"quantity": "the saddle's energy from the gas, in eV", "methods_and_checks": ["Plane-wave PAW DFT on slabs in VASP 6.6.1, with no zero-point terms. A learned potential proposed the structures, r²SCAN+rVV10 converged them, and any other method is a single point on those. Where 17 saddles from the same search were set against experiments, mostly for small molecules on silicon and metals, r²SCAN+rVV10's energy from the gas was off by 0.38 eV on average (70% of their mean size), and too low in 16. Against seven measured activation energies of eliminations from silanes, halodisilanes and germanes in the gas, r²SCAN+rVV10 with zero-point terms was off by 0.18 eV on average (8%), and missed our mark on the changes between like reactions (0.28 eV off, or about 100% of their mean size). On those molecules ωB97M-V (7%) and CCSD(T) (5%) met our marks. The highest step of one atom's removal didn't predict the measured activation energies of eight whole etches of Si and SiO₂, and missed our mark. Three of those, all by halogens or their atoms, had a stage for which no path to a stable product was found, and the other five were off by 0.8 eV on average (about 80%). These checks, and any counts of repeated searches, are from calculations in our DFT code, another code. The quickest 26 of 28 steps that were searched afresh in both codes had the same sort of outcome, though in one a search found only a part of the path. Their r²SCAN+rVV10 barriers and other energies differed by a mean 0.018 eV (under 2%), and by at most 0.05 eV but for two reaction energies (0.13 and 0.28 eV), whose searches probably found different products. The other 2 weren't compared. RPBE has no dispersion term, so can put a state that dispersion binds, as it does a large adsorbed molecule, far too high. The methods' agreement is therefore also counted without it. A value “on a cluster” is a hybrid's on the slab, corrected to the named method on a cluster that is cut from it, and so isn't independent of that hybrid's."], "members": [{"member": "HCl", "r²SCAN+rVV10": 1.18, "CCSD(T) on a cluster": 1.59, "HSE06-D3(BJ)": 1.33, "rev-vdW-DF2": 1.17, "RPBE": 1.75, "ωB97M-V on a cluster": 1.54}, {"member": "HF", "r²SCAN+rVV10": 1.34, "CCSD(T) on a cluster": 1.83, "HSE06-D3(BJ)": 1.62, "rev-vdW-DF2": 1.36, "RPBE": 1.74, "ωB97M-V on a cluster": 1.7}], "agreement": {"margin": 0.03, "all methods but CCSD(T) on a cluster and RPBE and ωB97M-V on a cluster": {"on_each_member's_sign": {"agree": 2, "disagree": 0}, "on_each_pair's_order": {"agree": 1, "disagree": 0}}, "all methods": {"on_each_member's_sign": {"agree": 2, "disagree": 0}, "on_each_pair's_order": {"agree": 0, "disagree": 0, "too_close_to_tell": 1}}, "HSE06-D3(BJ) against r²SCAN+rVV10": {"on_each_member's_sign": {"agree": 2, "disagree": 0}, "on_each_pair's_order": {"agree": 1, "disagree": 0}, "mean_difference": 0.215, "mean_absolute_difference_as_percent_of_the_mean_size": 17.1, "mean_absolute_difference_in_changes_between_members_as_percent_of_their_mean_size": 81.2}, "rev-vdW-DF2 against r²SCAN+rVV10": {"on_each_member's_sign": {"agree": 2, "disagree": 0}, "on_each_pair's_order": {"agree": 1, "disagree": 0}, "mean_difference": 0.005, "mean_absolute_difference_as_percent_of_the_mean_size": 1.2, "mean_absolute_difference_in_changes_between_members_as_percent_of_their_mean_size": 18.8}, "CCSD(T) on a cluster against r²SCAN+rVV10": {"on_each_member's_sign": {"agree": 2, "disagree": 0}, "on_each_pair's_order": {"agree": 1, "disagree": 0}, "mean_difference": 0.45, "mean_absolute_difference_as_percent_of_the_mean_size": 35.7, "mean_absolute_difference_in_changes_between_members_as_percent_of_their_mean_size": 50.0}, "RPBE against r²SCAN+rVV10": {"on_each_member's_sign": {"agree": 2, "disagree": 0}, "on_each_pair's_order": {"agree": 0, "disagree": 0, "too_close_to_tell": 1}, "mean_difference": 0.485, "mean_absolute_difference_as_percent_of_the_mean_size": 38.5, "mean_absolute_difference_in_changes_between_members_as_percent_of_their_mean_size": 106.2}, "ωB97M-V on a cluster against r²SCAN+rVV10": {"on_each_member's_sign": {"agree": 2, "disagree": 0}, "on_each_pair's_order": {"agree": 1, "disagree": 0}, "mean_difference": 0.36, "mean_absolute_difference_as_percent_of_the_mean_size": 28.6, "mean_absolute_difference_in_changes_between_members_as_percent_of_their_mean_size": 0.0}}}, {"quantity": "the adsorption energy, in eV", "methods_and_checks": ["Plane-wave PAW DFT on slabs in VASP 6.6.1, with no zero-point terms. A learned potential proposed the structures, r²SCAN+rVV10 converged them, and any other method is a single point on those. Where 17 saddles from the same search were set against experiments, mostly for small molecules on silicon and metals, r²SCAN+rVV10's energy from the gas was off by 0.38 eV on average (70% of their mean size), and too low in 16. Against seven measured activation energies of eliminations from silanes, halodisilanes and germanes in the gas, r²SCAN+rVV10 with zero-point terms was off by 0.18 eV on average (8%), and missed our mark on the changes between like reactions (0.28 eV off, or about 100% of their mean size). On those molecules ωB97M-V (7%) and CCSD(T) (5%) met our marks. The highest step of one atom's removal didn't predict the measured activation energies of eight whole etches of Si and SiO₂, and missed our mark. Three of those, all by halogens or their atoms, had a stage for which no path to a stable product was found, and the other five were off by 0.8 eV on average (about 80%). These checks, and any counts of repeated searches, are from calculations in our DFT code, another code. The quickest 26 of 28 steps that were searched afresh in both codes had the same sort of outcome, though in one a search found only a part of the path. Their r²SCAN+rVV10 barriers and other energies differed by a mean 0.018 eV (under 2%), and by at most 0.05 eV but for two reaction energies (0.13 and 0.28 eV), whose searches probably found different products. The other 2 weren't compared. RPBE has no dispersion term, so can put a state that dispersion binds, as it does a large adsorbed molecule, far too high. The methods' agreement is therefore also counted without it. A value “on a cluster” is a hybrid's on the slab, corrected to the named method on a cluster that is cut from it, and so isn't independent of that hybrid's."], "members": [{"member": "HCl", "r²SCAN+rVV10": -0.46, "CCSD(T) on a cluster": -0.34, "HSE06-D3(BJ)": -0.44, "rev-vdW-DF2": -0.44, "RPBE": -0.14, "ωB97M-V on a cluster": -0.37}, {"member": "HF", "r²SCAN+rVV10": -0.62, "CCSD(T) on a cluster": -0.49, "HSE06-D3(BJ)": -0.56, "rev-vdW-DF2": -0.58, "RPBE": -0.36, "ωB97M-V on a cluster": -0.54}], "agreement": {"margin": 0.03, "all methods but CCSD(T) on a cluster and RPBE and ωB97M-V on a cluster": {"on_each_member's_sign": {"agree": 2, "disagree": 0}, "on_each_pair's_order": {"agree": 1, "disagree": 0}}, "all methods": {"on_each_member's_sign": {"agree": 2, "disagree": 0}, "on_each_pair's_order": {"agree": 1, "disagree": 0}}, "HSE06-D3(BJ) against r²SCAN+rVV10": {"on_each_member's_sign": {"agree": 2, "disagree": 0}, "on_each_pair's_order": {"agree": 1, "disagree": 0}, "mean_difference": 0.04, "mean_absolute_difference_as_percent_of_the_mean_size": 7.4, "mean_absolute_difference_in_changes_between_members_as_percent_of_their_mean_size": 25.0}, "rev-vdW-DF2 against r²SCAN+rVV10": {"on_each_member's_sign": {"agree": 2, "disagree": 0}, "on_each_pair's_order": {"agree": 1, "disagree": 0}, "mean_difference": 0.03, "mean_absolute_difference_as_percent_of_the_mean_size": 5.6, "mean_absolute_difference_in_changes_between_members_as_percent_of_their_mean_size": 12.5}, "CCSD(T) on a cluster against r²SCAN+rVV10": {"on_each_member's_sign": {"agree": 2, "disagree": 0}, "on_each_pair's_order": {"agree": 1, "disagree": 0}, "mean_difference": 0.125, "mean_absolute_difference_as_percent_of_the_mean_size": 23.1, "mean_absolute_difference_in_changes_between_members_as_percent_of_their_mean_size": 6.3}, "RPBE against r²SCAN+rVV10": {"on_each_member's_sign": {"agree": 2, "disagree": 0}, "on_each_pair's_order": {"agree": 1, "disagree": 0}, "mean_difference": 0.29, "mean_absolute_difference_as_percent_of_the_mean_size": 53.7, "mean_absolute_difference_in_changes_between_members_as_percent_of_their_mean_size": 37.5}, "ωB97M-V on a cluster against r²SCAN+rVV10": {"on_each_member's_sign": {"agree": 2, "disagree": 0}, "on_each_pair's_order": {"agree": 1, "disagree": 0}, "mean_difference": 0.085, "mean_absolute_difference_as_percent_of_the_mean_size": 15.7, "mean_absolute_difference_in_changes_between_members_as_percent_of_their_mean_size": 6.3}}}, {"quantity": "the reaction energy, in eV", "methods_and_checks": ["Plane-wave PAW DFT on slabs in VASP 6.6.1, with no zero-point terms. A learned potential proposed the structures, r²SCAN+rVV10 converged them, and any other method is a single point on those. Where 17 saddles from the same search were set against experiments, mostly for small molecules on silicon and metals, r²SCAN+rVV10's energy from the gas was off by 0.38 eV on average (70% of their mean size), and too low in 16. Against seven measured activation energies of eliminations from silanes, halodisilanes and germanes in the gas, r²SCAN+rVV10 with zero-point terms was off by 0.18 eV on average (8%), and missed our mark on the changes between like reactions (0.28 eV off, or about 100% of their mean size). On those molecules ωB97M-V (7%) and CCSD(T) (5%) met our marks. The highest step of one atom's removal didn't predict the measured activation energies of eight whole etches of Si and SiO₂, and missed our mark. Three of those, all by halogens or their atoms, had a stage for which no path to a stable product was found, and the other five were off by 0.8 eV on average (about 80%). These checks, and any counts of repeated searches, are from calculations in our DFT code, another code. The quickest 26 of 28 steps that were searched afresh in both codes had the same sort of outcome, though in one a search found only a part of the path. Their r²SCAN+rVV10 barriers and other energies differed by a mean 0.018 eV (under 2%), and by at most 0.05 eV but for two reaction energies (0.13 and 0.28 eV), whose searches probably found different products. The other 2 weren't compared. RPBE has no dispersion term, so can put a state that dispersion binds, as it does a large adsorbed molecule, far too high. The methods' agreement is therefore also counted without it. A value “on a cluster” is a hybrid's on the slab, corrected to the named method on a cluster that is cut from it, and so isn't independent of that hybrid's."], "members": [{"member": "HCl", "r²SCAN+rVV10": -0.11, "CCSD(T) on a cluster": -0.03, "HSE06-D3(BJ)": 0.05, "rev-vdW-DF2": -0.01, "RPBE": -0.44, "ωB97M-V on a cluster": -0.04}, {"member": "HF", "r²SCAN+rVV10": -0.03, "CCSD(T) on a cluster": 0.01, "HSE06-D3(BJ)": 0.17, "rev-vdW-DF2": 0.09, "RPBE": -0.36, "ωB97M-V on a cluster": 0.01}], "agreement": {"margin": 0.03, "all methods but CCSD(T) on a cluster and RPBE and ωB97M-V on a cluster": {"on_each_member's_sign": {"agree": 0, "disagree": 1, "too_close_to_tell": 1}, "on_each_pair's_order": {"agree": 1, "disagree": 0}}, "all methods": {"on_each_member's_sign": {"agree": 0, "disagree": 2}, "on_each_pair's_order": {"agree": 1, "disagree": 0}}, "HSE06-D3(BJ) against r²SCAN+rVV10": {"on_each_member's_sign": {"agree": 0, "disagree": 1, "too_close_to_tell": 1}, "on_each_pair's_order": {"agree": 1, "disagree": 0}, "mean_difference": 0.18, "mean_absolute_difference_as_percent_of_the_mean_size": 257.1, "mean_absolute_difference_in_changes_between_members_as_percent_of_their_mean_size": 50.0}, "rev-vdW-DF2 against r²SCAN+rVV10": {"on_each_member's_sign": {"agree": 0, "disagree": 0, "too_close_to_tell": 2}, "on_each_pair's_order": {"agree": 1, "disagree": 0}, "mean_difference": 0.11, "mean_absolute_difference_as_percent_of_the_mean_size": 157.1, "mean_absolute_difference_in_changes_between_members_as_percent_of_their_mean_size": 25.0}, "CCSD(T) on a cluster against r²SCAN+rVV10": {"on_each_member's_sign": {"agree": 0, "disagree": 0, "too_close_to_tell": 2}, "on_each_pair's_order": {"agree": 1, "disagree": 0}, "mean_difference": 0.06, "mean_absolute_difference_as_percent_of_the_mean_size": 85.7, "mean_absolute_difference_in_changes_between_members_as_percent_of_their_mean_size": 50.0}, "RPBE against r²SCAN+rVV10": {"on_each_member's_sign": {"agree": 1, "disagree": 0, "too_close_to_tell": 1}, "on_each_pair's_order": {"agree": 1, "disagree": 0}, "mean_difference": -0.33, "mean_absolute_difference_as_percent_of_the_mean_size": 471.4, "mean_absolute_difference_in_changes_between_members_as_percent_of_their_mean_size": 0.0}, "ωB97M-V on a cluster against r²SCAN+rVV10": {"on_each_member's_sign": {"agree": 1, "disagree": 0, "too_close_to_tell": 1}, "on_each_pair's_order": {"agree": 1, "disagree": 0}, "mean_difference": 0.055, "mean_absolute_difference_as_percent_of_the_mean_size": 78.6, "mean_absolute_difference_in_changes_between_members_as_percent_of_their_mean_size": 37.5}}}]}